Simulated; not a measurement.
{"formula": "Mg3ZnSn2", "space_group": "Ibam", "property": "band gap", "method": {"name": "HSE06, without phonons or spin–orbit coupling", "program": "dft", "known_error": "In our tests HSE06 closed several narrow gaps, of up to 0.3 eV, and an optical one of 0.75 eV. A zero can also be false where the real crystal has a lower symmetry."}, "notes": ["The remaining notes are on the crystal's structure and ground state.", "r²SCAN puts grey tin, the reference for Sn, about 0.1 eV per atom too far below white tin, the metal (against the real difference in Mehl et al., arXiv:2010.07168). So a metal's formation energy can be about 0.1 eV too high for each Sn atom, as our fit to measured intermetallics also finds, with a wide scatter. That changes its energy above the hull only where elemental Sn is a competing phase."], "values": {"band_gap_eV": 0.0, "band_gap_with_spin_orbit_eV": null}, "structure": {"cell": {"a": 5.959, "b": 14.329, "c": 6.375}, "sites": [["Mg", "4a", 0, 0, 0.25], ["Mg", "8j", 0.2471, 0.1694, 0], ["Zn", "4b", 0.5, 0, 0.25], ["Sn", "8j", 0.2402, 0.3707, 0]], "relaxed_in": "r²SCAN", "starting_structure": "a calculated one from the Alexandria database"}, "ground_state": {"method": "r²SCAN", "program": "dft", "energy_above_hull_meV_per_atom": 102, "band_gap_eV": 0.0, "band_gap_with_spin_orbit_eV": 0.0, "magnetic_order": "none"}, "notes_on_the_results": {"notes": ["HSE06 with spin–orbit coupling wasn't run, since so plain a metal would have no gap with it either."]}, "run_times": {"this_property": ["HSE06 single point with band energies (12 atoms, 64 k-points, bands at 6 k-points): 26 s on 16 vCPUs (AMD EPYC)."]}}